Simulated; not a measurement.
{"formula": "MnRh2Ir", "space_group": "P4/mmm", "property": "altermagnetism and spin splitting", "method": {"name": "r²SCAN", "program": "dft", "known_error": "Its classing of a given order agreed with a second analysis for all 137 antiferromagnets in our tests, so it is as sure as the calculated order and structure."}, "notes": ["The values leave out spin–orbit coupling.", "The remaining notes are on the crystal's structure and ground state.", "r²SCAN can give a metal moments that are too large, or that the real one lacks, and can choose the wrong order."], "values": {"is_altermagnet": false, "largest_spin_moment_within_a_sphere_μB": 3.6}, "structure": {"cell": {"a": 3.793, "c": 3.82}, "sites": [["Mn", "1a", 0, 0, 0], ["Rh", "2e", 0, 0.5, 0.5], ["Ir", "1c", 0.5, 0.5, 0]], "relaxed_in": "r²SCAN", "starting_structure": "a calculated one from the Alexandria database"}, "ground_state": {"method": "r²SCAN", "program": "dft", "energy_above_hull_meV_per_atom": 20, "magnetic_order": "antiferromagnetic"}, "notes_on_the_results": {"notes": ["In the calculated order, spins are parallel out to 3.79 Å, and opposed in all of the Mn–Mn pairs at 3.82 Å and in none at 5.36 Å. The real crystal's pattern can be another.", "It isn't an altermagnet, since a translation takes one spin's atoms to the other's, which makes the two spins' bands the same at every k-point. None of the orders that were searched is one."]}}